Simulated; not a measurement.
{"formula": "NiPd5", "space_group": "R32", "property": "magnetic ground state among collinear orders", "method": {"name": "r²SCAN", "program": "dft", "known_error": "On metals of V to Ni other than oxides and halides in our tests, it told rightly whether a magnet has a net moment or is an antiferromagnet in 82 of 96, made strong magnets' net moments 14% too large on average, and gave moments to 13 of 22 that have no magnetic order. Its competing phases and elements may have used any of our builds. Put on one zero, their energies agreed within 0.13 meV per atom in nine of ten, but about one magnetic run in fifty ended in another state."}, "notes": ["The moments are spins alone, and a site's is that within a sphere whose radius is about 0.4 of its atom's shortest bond.", "A label such as Pd1 counts that element's sites, in the structure's order.", "Moments that are too large can reverse the polarisation's sign, as they do in iron.", "In our tests r²SCAN made most magnetic metals' net moments too large, a few by over half. A weak moment can be several times too large, and even a large one may not be real."], "caution": "Some of these results are doubtful; see the notes after them.", "values": {"magnetic_order": "ferromagnetic", "kind_of_order_is_decided_in_this_method": true, "net_moment_μB_per_formula_unit": 2.64, "magnetisation_T": 0.35, "site_moments_μB": {"Ni": 1.27, "Pd1": 0.29, "Pd2": 0.31}, "spin_polarisation_at_fermi_level_percent": -71, "list_of_orders": [{"order": "parallel spins", "energy_meV_per_magnetic_atom": 0}, {"order": "spins opposed in none of the Ni–Ni pairs at 4.70 Å and half at 5.28 Å", "energy_meV_per_magnetic_atom": 34}, {"order": "spins opposed in none of the Ni–Ni pairs at 4.70 Å and all at 5.28 Å", "energy_meV_per_magnetic_atom": 57}, {"order": "spins opposed in half of the Ni–Ni pairs at 4.70 Å and 1/3 at 5.28 Å", "energy_meV_per_magnetic_atom": 66}, {"order": "spins opposed in all of the Ni–Ni pairs at 4.70 Å and 2/3 at 5.28 Å", "energy_meV_per_magnetic_atom": 71}]}, "structure": {"cell": {"a": 4.712, "c": 13.576}, "sites": [["Ni", "3a", 0, 0, 0], ["Pd", "6c", 0, 0, 0.333], ["Pd", "9e", 0.3352, 0, 0.5]], "relaxed_in": "r²SCAN", "starting_structure": "a calculated one from the Alexandria database"}, "ground_state": {"method": "r²SCAN", "program": "dft", "energy_above_hull_meV_per_atom": 53}, "notes_on_the_results": {"notes": ["By their coarse meshes of k-points, the list's energies can be several meV off.", "The polarisation is averaged over about 0.1 eV, and is negative since it favours the minority spin.", "Another structure of this formula, one from Alexandria in space group P4/mmm, lies 49 meV per atom below the crystal.", "This is the lowest state found from ten collinear starts. The list's distances and energies, per Ni, are from rougher runs with fewer k-points, on the structure relaxed from parallel spins. With the two compared states relaxed and with the full k-points, the best other state of short period (spins opposed in none of the pairs at 4.70 Å and all at 5.28 Å) lies 58 meV per Ni higher. An order that turns over less often, as with two layers up and two down, or unevenly, as with one spin in four, lies closer to parallel spins, at +33 meV per Ni with the full k-points, but isn't counted as the best other state. The list leaves out further states, from +67 up.", "In its magnetic order, a distortion strains the crystal by up to 0.6% and shifts atoms by up to 0.02 Å, which is averaged out in the structure that is given.", "The search for the ground state has two passes, and its times and messages cover both. That descent is used where it ends clearly lower. The competing phases had no such descent, so a magnetic one may have a lower state too, which would raise the crystal against it. Other runs, those with parallel spins too, may have ended in higher fillings of the orbitals with no warning, so the differences between the magnetic orders can be off either way.", "The filling of the orbitals can lower the symmetry, and so split sites and k-points that would be equivalent. The space group, polarity and names of k-points here are those of the structure with any slight distortion averaged out. To within 0.01 Å, the relaxed atoms themselves have the space group C2."]}}